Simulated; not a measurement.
{"property": "formation energy and charge levels of a defect in a 2D semiconductor or insulator", "host": "monolayer WS₂ (2H)", "formula": "WS2", "defect": "Ta on a site of S", "symbol": "Ta_S", "series": ["Atoms on a site of S, in monolayer WS₂, with what is put in changing", "Monolayers with Ta on the site of an anion, with the host changing"], "method": "Plane-wave PAW DFT in our DFT code, on a free-standing monolayer that repeats only in its plane, with no symmetry and no vibrations. r²SCAN+rVV10 made 66 rough relaxations in a cell of 48 sites at one k-point, from different sites, remade bonds, random moves and net spins, and from the lowest neutral shapes among 120 relaxations in the learned potential PET-MAD and in another. r²SCAN+rVV10 relaxed the lowest few at each charge in the main cell of 108 sites at Γ, and HSE06, which has no dispersion here, relaxed the lowest few of those, and each charge's shape at the next. r²SCAN+rVV10 also tried HSE06's lowest. rev-vdW-DF2 relaxed only r²SCAN+rVV10's lowest, or failing that HSE06's. Each of these three functionals has its own lattice, which is held. Forces were brought under 0.025 eV/Å. The charges from −2 to +2 were tried. The screened hybrid is a single point on HSE06's structure. It is r²SCAN with a share of exact exchange that follows the sheet's calculated screening, from 7% at short range to 100% at long range. Spin–orbit coupling is only in the values that name it, which are single points with any moment along the normal. Each listed charge's lowest state in the main cell was tested by our DFT code's search for lower electronic states. A charged cell is corrected to a lone defect by our own form of the dielectric-slab correction (after Komsa and others, Phys. Rev. X 4, 031044), with r²SCAN+rVV10's static polarisabilities and the far atoms' potentials.", "lab_check_and_known_error": "This kind missed its lab check for levels, sites and ionisation energies, and passed it for the type of doping. The levels were measured by tunnelling in Mo and W dichalcogenides on substrates, while these sheets are free, and are themselves uncertain by 0.1 to 0.35 eV. With spin–orbit shifts added, HSE06's one-electron levels missed 21 measured depths by 0.30 eV on average (14% of the gap, against a mark of 10%), mostly by being shallower, and ordered 87% of clearly different pairs rightly. Its charge transition levels missed 12 by 0.29 eV (15%), the screened hybrid's by 0.27 (14%), and both ordered only 55% rightly. HSE06 had the measured type of doping in 24 of 26 cases, and the site, shape or spin in 10 of 14, some of them measured on thicker crystals, and two hosts' ionisation energies missed by 3% on average. Before doubtful measurements were set aside those were 25 of 29, 10 of 15 and, for three hosts, 6%. No formation energy was checked against a measurement. In r²SCAN+rVV10, and mostly in Mo and W dichalcogenides, a cell about twice as large moved formation energies and levels by 0.02 eV on average (under 1% of the mean energy or gap), though a shallow carrier's can move by 0.2. In that functional VASP repeated 49 formation energies to 0.02 eV on average (0.7% of their mean size), and 99 levels to under 0.01 eV (0.3% of the gap). In 59 cases from across this kind, a search with three times the starts found an HSE06 state that was over 0.1 eV lower (4% of a typical gap) at 10 of 195 charges, by up to 0.85 eV, though at none in a Mo or W dichalcogenide.", "definitions": "A defect counts as named while its guests stay near their sites and no other atom leaves its own by most of a bond. Other defects of the same atoms, such as swaps, weren't searched in full. Charge transition levels are thermodynamic, between the lowest shapes and spins found at each charge, and include the weakly screened energy of charging a sheet in vacuum. Of the band gaps, only the screened hybrid's and G₀W₀'s have that energy too, so a level just beyond another method's edge (a negative depth) can be inside a free sheet's gap. The screened hybrid's depths can be a few tenths of an eV too large, as its gap is mostly wider than G₀W₀'s and lacks spin–orbit coupling. A substrate or a dielectric would narrow the gap, and make donors and acceptors shallower. A carrier spreads over the cell if its mean weight on the outer half of the atoms is over 60% of that on all. A charge that is only such a carrier isn't counted, and a method that doesn't hold a charge has no value for its levels. A defect that is positive at mid-gap acts as a donor, and one that is negative as an acceptor, while a neutral one may still be a deep trap. There two charges are given where a level lies within 0.1 eV, and a neutral defect's spread carrier counts as given up. The screening length is 2π times the in-plane polarisability. One-electron levels are Kohn–Sham eigenvalues above that method's valence band, aligned by the far atoms with no charge correction. They're among the ten bands on either side of the last filled one, less those that spread over the cell. Without spin or spin–orbit coupling each holds two electrons. HSE06's solid reservoirs have r²SCAN+rVV10's cells, which are scaled to its own minimum unless they hold layers, chains or molecules. In a limit that is rich in one of the host's elements, the monolayer sets the other's, and no further compound is considered. A method in which the monolayer is unstable against its elements has no such limits. Heights count from the bent sheet, and nearest atoms are in Å from the defect's middle, with z along the normal. Moments are Hirshfeld's. A small v is a vacancy.", "notes": ["Ta_S(-1) has another spin within 0.05 eV in HSE06, so its spin is undecided.", "In r²SCAN+rVV10 the level to the charge +2 lies well inside the valence band, and isn't listed.", "At the charge -2, HSE06 didn't hold a further electron at the defect.", "In the screened hybrid the charge -1 is stable over less than 0.15 eV, which is within the method's error."], "host_values": {"lattice_constants_Å": {"HSE06": [3.159], "r²SCAN+rVV10": [3.17], "rev-vdW-DF2": [3.173]}, "bonds_in_HSE06_Å": {"W–S": [2.4]}, "band_gap_eV": {"HSE06": 2.36, "screened hybrid": 2.93, "r²SCAN+rVV10": 1.97, "rev-vdW-DF2": 1.86, "r²SCAN+rVV10 with spin–orbit coupling": 1.71, "G₀W₀ from r²SCAN, on HSE06's structure": 2.7}, "valence_band_from_the_vacuum_eV": {"HSE06": -6.11, "screened hybrid": -6.43, "r²SCAN+rVV10": -5.95, "rev-vdW-DF2": -5.93, "r²SCAN+rVV10 with spin–orbit coupling": -5.72}, "static_screening_length_in_r²SCAN+rVV10_Å": 37.7, "formation_energy_eV_per_formula_unit": {"HSE06": -2.74, "r²SCAN+rVV10": -2.55, "rev-vdW-DF2": -2.49}}, "formation_energy_when_neutral_eV": {"from bcc Ta and α-S": {"HSE06": 5.32, "r²SCAN+rVV10": 5.44, "rev-vdW-DF2": 5.33}, "on the two limits": "They are lower bounds, since a guest's own compounds with the host's elements may form first, which can raise them by several eV.", "W-rich, with Ta from bcc Ta": {"HSE06": 3.94, "r²SCAN+rVV10": 4.17, "rev-vdW-DF2": 4.09}, "S-rich, with Ta from bcc Ta": {"HSE06": 5.32, "r²SCAN+rVV10": 5.44, "rev-vdW-DF2": 5.33}}, "charge_with_the_Fermi_level_at_mid_gap": {"HSE06": "+1 or 0", "screened hybrid": "+1 or 0", "r²SCAN+rVV10": "+1 or 0", "rev-vdW-DF2": "+1 or 0"}, "charges_stable_within_the_gap": {"HSE06": [1, 0], "screened hybrid": [1, 0, -1]}, "charge_transition_levels": [{"transition": "(+1/0)", "from_the_vacuum_eV": {"HSE06": -4.96, "screened hybrid": -5.01, "r²SCAN+rVV10": -5.0, "rev-vdW-DF2": -5.01, "r²SCAN+rVV10 with spin–orbit coupling": -5.0}, "above_the_valence_band_eV": {"HSE06": 1.16, "screened hybrid": 1.42, "r²SCAN+rVV10": 0.95, "rev-vdW-DF2": 0.92, "r²SCAN+rVV10 with spin–orbit coupling": 0.72}, "below_the_conduction_band_eV": {"HSE06": 1.2, "screened hybrid": 1.5, "r²SCAN+rVV10": 1.02, "rev-vdW-DF2": 0.95, "r²SCAN+rVV10 with spin–orbit coupling": 0.99}}, {"transition": "(0/-1)", "from_the_vacuum_eV": {"HSE06": -3.55, "screened hybrid": -3.6, "r²SCAN+rVV10": -3.69, "rev-vdW-DF2": -3.89, "r²SCAN+rVV10 with spin–orbit coupling": -3.71}, "above_the_valence_band_eV": {"HSE06": 2.57, "screened hybrid": 2.83, "r²SCAN+rVV10": 2.26, "rev-vdW-DF2": 2.04, "r²SCAN+rVV10 with spin–orbit coupling": 2.01}, "below_the_conduction_band_eV": {"HSE06": -0.21, "screened hybrid": 0.1, "r²SCAN+rVV10": -0.29, "rev-vdW-DF2": -0.18, "r²SCAN+rVV10 with spin–orbit coupling": -0.3}}], "agreement_of_the_methods": "HSE06, r²SCAN+rVV10 and rev-vdW-DF2 agree on the sign of the formation energy from the elements, and span 0.12 eV, or 2% of the largest. HSE06, screened hybrid, r²SCAN+rVV10 and rev-vdW-DF2 agree on its charge at mid-gap, though a level lies close to there. From the vacuum, the 4 functionals' (+1/0) levels span 0.05 eV, or 2% of HSE06's gap. From the vacuum, the 4 functionals' (0/-1) levels span 0.34 eV, or 14% of HSE06's gap.", "states": [{"charge": 1, "method": "HSE06", "net_spin_μB": 0, "structure": "One Ta lies 0.24 Å outwards and 0.52 Å sideways from a site of S, with 4 W at 2.56 (×2), 2.84 and 3.60 Å and 4 S at 2.61 (×2) and 3.12 (×2) Å.", "Bader_charges_e": ["Ta +1.04"], "one_electron_levels_in_the_gap_eV": {"HSE06": ["1.95: empty, 37% on W, 32% on Ta, 31% on S", "1.98: empty, 52% on Ta, 27% on W, 21% on S", "2.25: empty, 66% on W, 28% on S, 6% on Ta"], "r²SCAN+rVV10 with spin–orbit coupling": ["1.20 (×2): empty", "1.37 (×2): empty", "1.58 (×2): empty"]}, "charge_correction_eV": 0.86, "nearest_atoms": ["Ta 0.00 0.00 1.68", "W 1.93 1.11 -0.09", "W 0.44 -1.59 -0.27", "W -1.16 1.18 -0.27", "S -1.08 -2.37 1.50", "S -2.59 0.25 1.50", "S 3.51 0.23 1.50", "S 1.95 2.92 1.50", "S 1.98 -2.39 1.43", "S -1.08 2.92 1.43", "S 0.45 0.26 -1.80", "W -2.71 -1.56 -0.10"]}, {"charge": 0, "method": "HSE06", "net_spin_μB": 1, "structure": "One Ta lies 0.33 Å outwards and 0.44 Å sideways from a site of S, with 4 W at 2.61 (×2), 2.88 and 3.74 Å and 4 S at 2.67 (×2) and 3.09 (×2) Å.", "largest_moments_μB": ["Ta 0.84", "W 0.08"], "Bader_charges_e": ["Ta +0.94"], "one_electron_levels_in_the_gap_eV": {"HSE06": ["0.29: up, filled, 56% on W, 27% on S, 16% on Ta", "1.12: up, filled, 62% on Ta, 20% on S, 19% on W", "2.36: up, empty, 41% on W, 36% on S, 23% on Ta", "0.37: down, filled, 55% on W, 27% on S, 18% on Ta"], "r²SCAN+rVV10 with spin–orbit coupling": ["0.17: filled", "0.21: filled", "1.00: filled", "1.65: empty", "1.69: empty"]}, "nearest_atoms": ["Ta 0.00 0.00 1.78", "W 1.89 1.09 -0.10", "W -1.21 1.12 -0.24", "W 0.36 -1.60 -0.24", "S -1.16 -2.38 1.47", "S -2.65 0.19 1.47", "S 1.91 -2.41 1.44", "S -1.14 2.87 1.44", "S 1.91 2.89 1.50", "S 3.45 0.22 1.50", "S 0.38 0.23 -1.77"]}, {"charge": -1, "method": "HSE06", "net_spin_μB": 2, "structure": "One Ta lies 0.34 Å outwards and 0.40 Å sideways from a site of S, with 4 W at 2.62 (×2), 2.86 and 3.78 Å and 4 S at 2.71 (×2), 3.07 and 3.09 Å.", "largest_moments_μB": ["Ta 1.21", "W 0.12", "W 0.11", "W 0.10", "W -0.08", "W 0.07", "W 0.07"], "Bader_charges_e": ["Ta +0.84"], "one_electron_levels_in_the_gap_eV": {"HSE06": ["0.47: up, filled, 52% on W, 26% on S, 22% on Ta", "1.63: up, filled, 55% on Ta, 23% on S, 22% on W", "1.93: up, filled, 37% on Ta, 33% on W, 30% on S", "0.22: down, filled, 61% on W, 27% on S, 13% on Ta", "0.61: down, filled, 54% on W, 26% on S, 20% on Ta"], "r²SCAN+rVV10 with spin–orbit coupling": ["0.32: filled", "0.39: filled", "1.28: filled", "1.58: filled"]}, "charge_correction_eV": 0.72, "nearest_atoms": ["Ta 0.00 0.00 1.79", "W -1.85 1.06 -0.10", "W -0.34 -1.63 -0.23", "W 1.24 1.10 -0.23", "S 2.68 0.17 1.45", "S 1.19 -2.42 1.45", "S 1.15 2.83 1.46", "S -1.88 -2.42 1.46", "S -1.88 2.85 1.49", "S -3.41 0.19 1.49", "S -0.34 0.19 -1.77"], "next_states_found": [{"higher_by_eV": {"HSE06": 0.04}, "net_spin_μB": 0, "structure": "One Ta lies 0.09 Å outwards and 0.68 Å sideways from a site of S, with 5 S at 2.51, 2.53, 3.26 and 3.29 (×2) Å and 4 W at 2.54 (×2), 2.87 and 3.39 Å."}]}], "run_times": ["r²SCAN+rVV10 single point in our DFT code (48 atoms): 13 s on 4 vCPUs (AMD EPYC).", "r²SCAN+rVV10 rough relaxations of the search, up to eight in turn, in our DFT code, 17 runs (48 atoms): 38 to 3,385 s each on 4 vCPUs (AMD EPYC 9755).", "relaxations with a learned potential, and not DFT (48 atoms): 3 s on one shared H100.", "relaxations with the learned potential PET-MAD, and not DFT (48 atoms): 155 s on 16 vCPUs (Intel Xeon).", "r²SCAN+rVV10 single point in our DFT code, 5 runs (108 atoms): 21 to 127 s each on 16 vCPUs (AMD EPYC, AMD EPYC 9755, Intel Xeon 6975P-C).", "r²SCAN+rVV10 relaxation in our DFT code, 8 runs (108 atoms): 68 to 269 s each on 16 vCPUs (AMD EPYC 9755, Intel Xeon 6975P-C).", "HSE06 single point in our DFT code (108 atoms): 15 s on one H200.", "HSE06 relaxation in our DFT code, 5 runs (108 atoms): 13 to 26 s each on one H100.", "HSE06 search for a lower electronic state in our DFT code, 4 runs (108 atoms): 35 to 49 s each on one H100.", "r²SCAN+rVV10 search for a lower electronic state in our DFT code, 4 runs (108 atoms): 220 to 476 s each on 16 vCPUs (AMD EPYC 9755, Intel Xeon 6975P-C).", "screened hybrid single point in our DFT code (108 atoms): 20 s on one H200.", "screened hybrid single point with a search for a lower electronic state in our DFT code, 3 runs (108 atoms): 37 to 97 s each on one H100.", "rev-vdW-DF2 single point in our DFT code (108 atoms): 19 s on 16 vCPUs (AMD EPYC).", "rev-vdW-DF2 relaxation with a search for a lower electronic state in our DFT code, 3 runs (108 atoms): 87 to 224 s each on 16 vCPUs (AMD EPYC 9755, Intel Xeon 6975P-C).", "r²SCAN+rVV10 spin–orbit single point in our DFT code (108 atoms): 9 s on one H200.", "r²SCAN+rVV10 spin–orbit single point with a search for a lower electronic state in our DFT code, 3 runs (108 atoms): 18 to 43 s each on one H100."]}